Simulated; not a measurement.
{"formula": "Ag2MgGaF7", "space_group": "Imma", "property": "vacancy", "of": {"defect": "Ga vacancy", "ends_as": "Ag on Ga's site beside a vacancy of Ag", "charge": 0}, "method": {"name": "r²SCAN supercell, relaxed in a fixed cell", "program": "dft", "known_error": "In 25 pure metals the vacancy's energy was 0.3 eV from the measured one on average and up to 1.1 eV off, and five vacancies other than O's in compounds with a gap were 0.2 to 1.1 eV too low; no alloy or metallic compound was checked, and of magnetic compounds only two oxides, whose O vacancies were 0.3 and 0.9 eV too high."}, "notes": ["Those differ slightly, which adds to the error of any difference between the runs, and can by itself fail a check.", "It is in a supercell of 88 atoms that repeats every 10.6 Å.", "In the compound the chemical potential of Ga is at most its element's, and wherever it is lower, the vacancy costs less by as much.", "Only the neutral defect was calculated, though in a crystal with a gap a charged one may cost less.", "The remaining notes are on the crystal's structure and ground state.", "r²SCAN puts Cu's and Ag's filled d levels too high, so such a compound's gap is typically 1 to 2 eV too narrow, and can close."], "caution": "Some of these results are doubtful; see the notes after them.", "values": {"formation_energy_with_its_atom_put_in_its_element_eV": 7.89, "the_same_with_no_atom_moved_eV": 13.14, "element_as": "α-Ga (space group Cmce)", "change_of_net_moment_muB": null}, "structure": {"cell": {"a": 7.255, "b": 10.188, "c": 7.671}, "sites": [["Ag", "4a", 0, 0, 0], ["Ag", "4c", 0.25, 0.25, 0.25], ["Mg", "4d", 0.25, 0.25, 0.75], ["Ga", "4b", 0, 0, 0.5], ["F", "4e", 0, 0.25, 0.8454], ["F", "8h", 0, 0.0919, 0.2831], ["F", "16j", 0.1882, 0.1141, 0.5744]], "relaxed_in": "r²SCAN", "starting_structure": "a calculated one from the Materials Cloud three-dimensional crystals database, as copied in the data set Massive Atomic Diversity"}, "ground_state": {"method": "r²SCAN", "program": "dft", "energy_above_hull_meV_per_atom": 0, "magnetic_order": "none"}, "notes_on_the_results": {"notes": ["Relaxing moves the nearest atoms: 6 F by 0.19 to 0.65 Å outwards. One Ag atom moves into the empty site and leaves its own, so the defect is an antisite beside a vacancy of Ag. The distances that shorten by 0.4 Å or more, to under 3.6 Å, are 1 Ag–F from 2.88 to 2.06 Å, 1 Ag–F from 3.97 to 2.10 Å, 1 Ag–F from 4.27 to 2.10 Å, 1 Ag–F from 5.07 to 2.10 Å, 1 Ag–F from 5.32 to 2.58 Å, 1 Ag–F from 5.46 to 3.49 Å and 6 more, which may include new bonds.", "It has a net moment of 1.44 μB. This cell's electrons don't divide between the spins in whole numbers, as a lone defect's would, so its moment is unsure. Some of its spins oppose each other, with up to 0.6 μB on one atom. The crystal's gap in r²SCAN is 2.21 eV, and the vacancy leaves 1.0 empty states in it, about 0.9 eV above the valence band, and 2.0 empty states about 0.1 eV above the valence band.", "Many real oxides, nitrides and halides trap a hole on one or two anions beside a cation's vacancy, and a functional without exact exchange tends to spread it. So such a vacancy's empty levels may lie much deeper in the gap, and nothing here shows that it is a shallow acceptor.", "The vacancy is set against the supercell relaxed without it, which lies 0.02 eV under the undistorted crystal. One Ag lies 6.3 Å away, about as far as the supercell reaches, yet its bond to one F, which is 5.4 Å from the defect, goes from 2.88 to 2.73 Å. So the distortion may be that of the defect and its copies together, and a lone one's may differ. Those distances are from the nearer of the moved atom's old and new sites. A learned potential (PET-OMat) gave DFT its first guess. It also pushed the atoms around this vacancy to look for other minima, and the lowest that it reached in that way led DFT to a higher form. Six further starting structures for DFT had a new bond between two of the vacancy's anions, or one anion moved into the empty site. Those gave no clearly lower form. The potential also relaxed nearby atoms of other elements into the empty site. Only its lowest result was a further starting structure for DFT, with one Ag moved in from 3.7 Å away. That led to the lowest form. Its lead over the other forms may include the crystal's own gain. No run began with a new bond between the anions around the site that the Ag left, which might lower the form with the moved Ag. A form with the site still empty could persist behind a barrier, which wasn't calculated. Such a search can miss a still lower form. Also relaxed: the same site from a pushed guess, 1.40 eV higher (its largest move is F's 0.75 Å and its shortest new contact is Ag–F at 2.18 Å); the same site from its first guess, 1.55 eV higher (its largest move is F's 0.79 Å and its shortest new contact is Ag–F at 2.29 Å); the same site from a starting structure with bonded anions, 1.56 eV higher (its largest move is F's 0.76 Å and its shortest new contact is Ag–F at 2.19 Å); the same site from a starting structure with bonded anions, 1.57 eV higher. Part of that comparison is only on the relaxation's coarser k-points."]}, "run_times": {"this_property": ["The learned potential PET-OMat, relaxations of a supercell with a vacancy (87 atoms, 1 defect position): 2.8 min on 16 vCPUs (AMD EPYC).", "r²SCAN relaxation in a fixed cell, 18 runs (87 atoms, 9 k-points): from 47 s (9 steps) to 3.8 min (spin-polarised, 9 steps) on 16 vCPUs (AMD EPYC), summing to 37 min.", "r²SCAN single point, 24 runs (87 atoms): from 17 s (9 k-points) to 2.2 min (9 k-points, spin-polarised) on 16 vCPUs (AMD EPYC), summing to 27 min.", "r²SCAN single point, 2 runs (22 atoms): 10 s (36 k-points) and 14 s (4×4×4 k-mesh) on 4 vCPUs (AMD EPYC).", "r²SCAN single point, 2 runs (87 atoms, 9 k-points, spin-polarised): 5.5 to 6.6 min each on 16 vCPUs (AMD EPYC).", "r²SCAN relaxation in a fixed cell, 3 runs (9 k-points): from 2.0 min (88 atoms, 7 steps) to 17 min (87 atoms, spin-polarised, 17 steps) on 16 vCPUs (Intel Xeon), summing to 22 min.", "r²SCAN single point, 8 runs: from 2.2 min (88 atoms, 16 k-points) to 19 min (87 atoms, 9 k-points, spin-polarised) on 4 vCPUs (Intel Xeon), summing to 73 min.", "r²SCAN single point (87 atoms, 16 k-points, spin-polarised): 6.4 min on 16 vCPUs (Intel Xeon).", "Together these used 34 vCPU-hours.", "Its runs, timed or not, include those on the perfect crystal, but not any shared ones behind its element's energy.", "Besides those, the learned potential PET-OMat, relaxations with an atom of another element moved into the empty site: 19 min on 16 vCPUs (AMD EPYC), for 64 vacancies at once."]}}